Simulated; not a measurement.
{"formula": "Bi2CuSbO6", "space_group": "P2_1/c", "property": "orbital make-up of the electronic states", "method": {"name": "r²SCAN, with Löwdin's projections of the states", "program": "our DFT code", "known_error": "In our tests on 61 crystals, our DFT code and VASP agreed within 0.05 eV on a centre and 1 point on a share nine times in ten, but another choice of orbitals often changes a share by 10 to 60% of itself, and typically moves a centre by 0.1 eV, or by 0.3 for an early metal's d and 0.7 for a metal's p."}, "notes": ["Our DFT code projects the states on free atoms' orbitals, made orthogonal by Löwdin's method, and our own script averages over energy, so counts and shares are approximate.", "A shell's centre is the mean energy of the middle 80% of its filled states, over all its element's atoms, and its marks are the means around their 10% and 90% points. Its count includes its share of the bonds, so a formally empty shell has one too.", "What a shell has below the lowest energy that is counted, as in the 2s bands of N, O and F, is left out, so its count can be short.", "Energies are from the valence-band top, and states are counted down to −12 eV, or −17 for Bi 6s and Sb 5s. A shell may have gaps between its marks, so its centre is a mean and needn't be a level. Weight in a distant band can pull a mark far out, and the centre too.", "The shares of the highest filled and the lowest empty state are means over any states that are degenerate with them. Those within 0.3 eV can differ, since a flatter band nearby can outweigh that state.", "The rest of the states lies in shells that aren't named, such as most elements' outer s, or in no orbital, as between the atoms. Most metals' empty p shells aren't projected on, so their neighbours' counts and shares take in part of that weight.", "These states are calculated without spin–orbit coupling, which would split Bi 6p and Sb 5p.", "The remaining notes are on the crystal's structure and ground state.", "r²SCAN binds monovalent Cu in oxides too weakly against divalent Cu and the metal, by about 0.1 eV for each Cu atom in our test against measurement. So it makes Cu₂O unstable against CuO and Cu, though the real one is stable.", "r²SCAN puts Cu's and Ag's filled d levels too high, so such a compound's gap is typically 0.8 to 1.5 eV too narrow, and can close.", "With spin–orbit coupling a gap in r²SCAN is usually too narrow, so it needn't be nearer the real one than the gap without."], "values": {"filled_shells": {"Bi 6s": {"electrons_per_atom": 1.8, "centre_eV": -9.54, "lower_mark_eV": -11.3, "upper_mark_eV": -2.0}, "Bi 6p": {"electrons_per_atom": 1.3, "centre_eV": -5.06, "lower_mark_eV": -6.7, "upper_mark_eV": -2.6}, "Cu 3d": {"electrons_per_atom": 9.7, "centre_eV": -0.81, "lower_mark_eV": -2.5, "upper_mark_eV": -0.2}, "Sb 5s": {"electrons_per_atom": 0.7, "centre_eV": -9.41, "lower_mark_eV": -11.1, "upper_mark_eV": -7.0}, "Sb 5p": {"electrons_per_atom": 1.1, "centre_eV": -6.25, "lower_mark_eV": -7.3, "upper_mark_eV": -3.9}, "O 2p": {"electrons_per_atom": 5.0, "centre_eV": -4.11, "lower_mark_eV": -7.4, "upper_mark_eV": -2.1}}, "shares_within_0.3_eV_of_the_valence_band_top_percent": {"Cu 3d": 69, "O 2p": 18, "Bi 6p": 1, "Bi 6s": 1, "the rest": 11}, "shares_within_0.3_eV_of_the_conduction_band_bottom_percent": {"Bi 6p": 57, "O 2p": 15, "Sb 5s": 4, "Bi 6s": 2, "Cu 3d": 2, "Sb 5p": 2, "the rest": 18}, "shares_of_the_highest_filled_state_percent": {"Cu 3d": 67, "O 2p": 21, "Bi 6s": 1, "the rest": 10}, "shares_of_the_lowest_empty_state_percent": {"Bi 6p": 68, "O 2p": 10, "Sb 5p": 2, "Bi 6s": 2, "Cu 3d": 1, "the rest": 16}}, "structure": {"cell": {"a": 5.828, "b": 6.482, "c": 9.003, "beta": 126.53}, "sites": [["Bi", "4e", 0.257, 0.0576, 0.756], ["Cu", "2a", 0, 0, 0], ["Sb", "2d", 0.5, 0, 0.5], ["O", "4e", 0.1549, 0.1194, 0.4582], ["O", "4e", 0.3316, 0.7179, 0.4405], ["O", "4e", 0.362, 0.0478, 0.2347]], "relaxed_in": "r²SCAN", "starting_structure": "a calculated one from the Alexandria database"}, "ground_state": {"method": "r²SCAN", "program": "our DFT code", "energy_above_hull_meV_per_atom": 99, "magnetic_order": "none"}, "run_times": {"this_property": ["Our DFT code, r²SCAN single point with density of states (20 atoms, 80 k-points, 720-point k-mesh for the density of states): 43 s on 16 vCPUs (AMD EPYC)."]}}